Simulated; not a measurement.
{"formula": "La2TiPt4Sn3", "space_group": "P-4m2", "property": "magnetic moments under pressure", "method": {"name": "r²SCAN, from cells of slightly less and more volume with the shape and atoms relaxed, at 0 K", "program": "dft", "known_error": "In our tests of r²SCAN on three strongly magnetic metals, the net moment's fall with pressure was within 12% of the measured one in two of them, but three times too small in YFe₂, and in 29 crystals whose d ln m/d ln V was 1 or more, another meta-GGA found no magnetic order in half, and typically differed by a factor of two in the rest."}, "notes": ["The values leave out spin–orbit coupling.", "The remaining notes are on the crystal's structure and ground state.", "r²SCAN can give a metal moments that are too large, or that the real one lacks, and can choose the wrong order."], "caution": "Some of these results are doubtful; see the notes after them.", "values": {"log_moment_slope_with_log_volume": 2.08, "hydrostatic_bulk_modulus_GPa": 119}, "structure": {"cell": {"a": 4.547, "c": 10.739}, "sites": [["La", "2g", 0, 0.5, 0.2553], ["Ti", "1a", 0, 0, 0], ["Pt", "1c", 0.5, 0.5, 0.5], ["Pt", "1d", 0, 0, 0.5], ["Pt", "2g", 0, 0.5, 0.8734], ["Sn", "1b", 0.5, 0.5, 0], ["Sn", "2g", 0, 0.5, 0.6301]], "relaxed_in": "r²SCAN", "starting_structure": "a calculated one from the Alexandria database"}, "ground_state": {"method": "r²SCAN", "program": "dft", "energy_above_hull_meV_per_atom": 82, "magnetic_order": "antiferromagnetic"}, "notes_on_the_results": {"notes": ["With 2% less and more volume (steps of 0.02 in ln V), and the shape and atoms relaxed, in the same magnetic order, the pressure changes by +2.51 and −2.27 GPa, which is a bulk modulus of 119 GPa. Each 1% of volume changes a by 0.42% and c by 0.17%.", "The integral of the spin density's size, which is 0.16 μB per atom, changes by −4.26% when squeezed and by +4.05% when stretched, so d ln m/d ln V is 2.08.", "Its elastic constants didn't settle whether the structure is mechanically stable, and these results are for it with its symmetry kept."]}, "run_times": {"this_property": ["r²SCAN relaxation in a fixed cell, 5 runs (20 atoms, 256 k-points, spin-polarised): from 2.5 min (2 steps) to 5.0 min (3 steps) on 16 vCPUs (Intel Xeon), summing to 20 min."]}}